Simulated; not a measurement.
{"formula": "Al2O3", "space_group": "C2/c", "property": "relaxed structure and formation energy", "method": {"name": "r²SCAN", "program": "dft", "known_error": "On oxides and halides in our tests, it missed measured formation enthalpies by 0.07 eV per atom and volumes by 1% on average. Its competing phases and elements may have used any of our builds. Put on one zero, their energies agreed within 0.13 meV per atom in nine of ten, but about one magnetic run in fifty ended in another state."}, "notes": ["A learned potential took the relaxation's first steps, and DFT finished it. No distortion of lower symmetry was looked for, except any that an order of spins or orbitals brings, so the crystal may be unstable against one.", "The hull is built from a list of measured and predicted phases of these elements, in the same method. Most of those were relaxed by a learned potential and then loosely by DFT, which in a few left the potential's cell as it was.", "A label such as Al1 counts that element's sites, in the structure's order.", "The formation energy is relative to fcc Al and O₂ molecules.", "The gap in r²SCAN is typically 20 to 30% too narrow, by our tests."], "structure": {"cell": {"a": 11.303, "b": 11.2, "c": 11.996, "beta": 102.61}, "sites": [["Al", "4e", 0, 0.1921, 0.25], ["Al", "4e", 0, 0.7023, 0.25], ["Al", "8f", 0.0736, 0.1904, 0.0004], ["Al", "8f", 0.1006, 0.445, 0.1638], ["Al", "8f", 0.1093, 0.0583, 0.6674], ["Al", "8f", 0.1594, 0.3171, 0.4264], ["Al", "8f", 0.162, 0.4305, 0.921], ["Al", "8f", 0.163, 0.0512, 0.4169], ["Al", "8f", 0.2455, 0.304, 0.7488], ["O", "8f", 0.0406, 0.0584, 0.9161], ["O", "8f", 0.042, 0.1908, 0.4129], ["O", "8f", 0.0513, 0.3123, 0.9093], ["O", "8f", 0.0521, 0.4394, 0.4072], ["O", "8f", 0.1232, 0.0718, 0.2578], ["O", "8f", 0.1246, 0.1945, 0.7373], ["O", "8f", 0.1256, 0.3066, 0.2531], ["O", "8f", 0.1272, 0.4242, 0.7522], ["O", "8f", 0.2082, 0.4478, 0.0783], ["O", "8f", 0.2118, 0.1728, 0.0954], ["O", "8f", 0.2173, 0.0621, 0.5779], ["O", "8f", 0.2344, 0.3116, 0.5846]], "relaxed_in": "r²SCAN", "before_relaxation": {"source": "a calculated one from the Open Quantum Materials Database", "space_group": "C2/c", "cell": {"a": 11.322, "b": 11.219, "c": 12, "beta": 102.69}, "sites": [["Al", "4e", 0, 0.1924, 0.25], ["Al", "4e", 0, 0.7027, 0.25], ["Al", "8f", 0.0736, 0.1903, 0.0004], ["Al", "8f", 0.1007, 0.4451, 0.1637], ["Al", "8f", 0.1094, 0.0579, 0.6674], ["Al", "8f", 0.1591, 0.3172, 0.4266], ["Al", "8f", 0.1619, 0.4304, 0.9212], ["Al", "8f", 0.1628, 0.0513, 0.4169], ["Al", "8f", 0.2453, 0.3035, 0.7488], ["O", "8f", 0.0407, 0.0581, 0.9162], ["O", "8f", 0.0423, 0.1905, 0.4134], ["O", "8f", 0.0501, 0.3129, 0.9096], ["O", "8f", 0.0519, 0.4396, 0.4082], ["O", "8f", 0.1233, 0.0724, 0.2575], ["O", "8f", 0.1247, 0.1939, 0.7382], ["O", "8f", 0.1255, 0.3071, 0.2531], ["O", "8f", 0.127, 0.4241, 0.7521], ["O", "8f", 0.2091, 0.4466, 0.079], ["O", "8f", 0.2124, 0.1736, 0.0952], ["O", "8f", 0.2177, 0.062, 0.5782], ["O", "8f", 0.2335, 0.3115, 0.5847]]}}, "values": {"formation_energy_eV_per_atom": -3.287, "energy_above_hull_meV_per_atom": 21, "cohesive_energy_eV_per_atom": 6.43, "band_gap_eV": 5.76, "gap_is_direct": true, "least_direct_gap_eV": 5.76, "density_g_per_cm3": 3.66, "volume_Å3_per_atom": 9.26, "magnetic_order": "none", "dimensions_of_bonding": 3, "is_polar": false, "nearest_neighbours_Å": {"Al–O": 1.73}, "neighbours": {"Al1, Al2, Al6, Al7, Al8 and Al9": "6 O at 1.81 to 2.07 Å [AlO₆ octahedron, uneven bonds, angles 78 to 107°]", "Al3, Al4 and Al5": "4 O at 1.73 to 1.87 Å [AlO₄ tetrahedron, angles 104 to 119°]", "O1, O3, O4, O6, O9 and O10": "3 Al at 1.73 to 1.90 Å", "O2, O5, O7, O8, O11 and O12": "4 Al at 1.79 to 2.07 Å"}, "shortest_distances_of_other_pairs_Å": {"Al–Al": 2.78}, "lowest_mixture_of_other_formulas": [{"formula": "Al5O8", "space_group": "P6_3mc", "share_of_atoms": 0.975, "formation_energy_eV_per_atom": -3.071, "structure_is_from": "the Materials Project"}, {"formula": "Al", "share_of_atoms": 0.025}], "energy_above_that_mixture_meV_per_atom": -293}, "measured": ["Measured on Al2O3 (α, R-3c): band gap 8.8 eV (direct).", "Measured on Al2O3 (R-3c): band gap 8.8 eV.", "Measured on Al2O3 (phase not stated): band gap 8.7 eV.", "Measured on Al2O3 (α, R-3c): band gap 8.8 eV (300 K).", "Measured on Al2O3 (hR10, R-3c): band gap 8.7 eV (ceramic, >99% purity).", "Measured on Al2O3 (α, R-3c): cohesive energy 3052 kJ/mol, or 6.326 eV per atom (0 K, from formation enthalpies).", "Measured on Al2O3 (phase not stated): cohesive energy 3077 kJ/mol (atomization enthalpy at 298 K, from tabulated formation and atomization enthalpies, thermochemical cycle).", "Measured on Al2O3 (phase not stated): cohesive energy 6.386 eV per atom (heats of formation).", "Measured on Al2O3 (trigonal, R-3c): density 3.9 g/cm³.", "Measured on Al2O3 (R-3c): density 3.98 g/cm³ (ceramic, sintered).", "Measured on Al2O3 (corundum, R-3c): density 4 g/cm³ (ruby).", "Measured on Al2O3 (α, R-3c): formation enthalpy -1675.7 kJ/mol.", "Measured on Al2O3 (α, R-3c): formation enthalpy -1669.8 kJ/mol (298 K).", "Measured on Al2O3 (corundum (α), R-3c): formation enthalpy -399.09 kcal/mol (298 K).", "Measured on Al2O3 (R-3c): volume 8.50 Å³/atom (diffraction).", "Measured on Al2O3 (R-3c): volume 8.53 Å³/atom (diffraction).", "Measured on Al2O3 (R-3c): volume 8.47 Å³/atom (diffraction)."], "notes_on_the_results": {"notes": ["Through its 4 to 6 O, each Al shares edges with 0 to 6 Al, and corners with 5 to 10 Al (Al–O–Al 112 to 158°).", "The crystal lies 21 meV per atom above another structure of this formula, a measured one (COD 2300448) in space group R-3c. That structure has a formation energy of −3.308 eV per atom and 8.5 Å³ per atom, and is listed with 10 atoms in its primitive cell. On its own mesh of k-points, that structure's gap is 7.1 eV in r²SCAN.", "No moments survive from a start with parallel spins.", "The band gap is direct, at Γ."]}, "run_times": {"relaxation_and_ground_state": ["The learned potential PET-MAD, first guess at the structure, which DFT may not use (80 atoms): 22 s on 4 vCPUs (AMD EPYC).", "r²SCAN single point, 2 runs (80 atoms): 11 s (16 k-points, spin-polarised) and 18 s (50 k-points) on 16 vCPUs.", "r²SCAN relaxation (80 atoms, 16 k-points, 4 steps): 18 s on 16 vCPUs (Intel Xeon).", "r²SCAN single point with band energies, 2 runs (80 atoms, 16 k-points): 10 s (bands at 5 k-points) and 54 s (bands at 53 k-points) on 16 vCPUs (Intel Xeon).", "Together these used 31 vCPU-minutes."]}}